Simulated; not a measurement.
{"formula": "Na3Li4Sn2", "space_group": "P-3m1", "property": "electric field gradients and quadrupole couplings", "method": {"name": "r²SCAN", "program": "dft", "known_error": "In our tests on 74 crystals, 83 quadrupole couplings of various elements lay typically 10% from the measured ones, and within 25% four times in five, though small ones can be far off."}, "notes": ["The gradients are for atoms at rest. Vzz is the tensor's principal value of largest size. A coupling is the size of eQVzz/h, for the isotope's tabulated quadrupole moment Q (Stone, IAEA, INDC(NDS)-0833, 2021). A site's number counts its element's sites in the structure's order.", "Spin–orbit coupling is left out, which can move the gradients at and beside Sn. In our tests it moved some heavy elements' by next to nothing, and Bi's in Bi₂Se₃ by over half."], "values": {"sites": {"Na1": {"Vzz_1e21_V_per_m2": 0.14, "asymmetry": 0.0, "Vzz_axis": "along c (towards a neighbouring Li)", "isotope": "23Na", "quadrupole_coupling_size_MHz": 0.355, "highest_NQR_line_MHz": 0.177}, "Na2": {"Vzz_1e21_V_per_m2": -0.58, "asymmetry": 0.0, "Vzz_axis": "along c (towards a neighbouring Li)", "isotope": "23Na", "quadrupole_coupling_size_MHz": 1.45, "highest_NQR_line_MHz": 0.727}, "Li1": {"Vzz_1e21_V_per_m2": 0.22, "asymmetry": 0.0, "isotope": "7Li", "quadrupole_coupling_size_MHz": 0.209, "highest_NQR_line_MHz": 0.105}, "Li2": {"Vzz_1e21_V_per_m2": 0.0}, "Sn": {"Vzz_1e21_V_per_m2": -0.6, "asymmetry": 0.0}}}, "structure": {"cell": {"a": 4.901, "c": 9.482}, "sites": [["Na", "1a", 0, 0, 0], ["Na", "2d", "1/3", "2/3", 0.4187], ["Li", "2c", 0, 0, 0.2914], ["Li", "2d", "1/3", "2/3", 0.1044], ["Sn", "2d", "1/3", "2/3", 0.7769]], "relaxed_in": "r²SCAN", "starting_structure": "a calculated one from the Alexandria database"}, "ground_state": {"method": "r²SCAN", "program": "dft", "energy_above_hull_meV_per_atom": 18, "magnetic_order": "none"}, "notes_on_the_results": {"notes": ["At Li2, Vzz is under 0.005 in size, and is counted as zero.", "At Li1 and Sn, a coarser mesh of k-points may change the gradient by up to a quarter, or by 0.04 × 10²¹ V/m² where it is small."]}, "run_times": {"this_property": ["r²SCAN single point with electric field gradients, 2 runs (9 atoms): 4 s (1,125 k-points) and 8 s (2,601 k-points) on 16 vCPUs (AMD EPYC)."]}}